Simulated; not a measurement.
{"formula": "VB2", "space_group": "P6/mmm", "property": "the elastic constants, and the bulk, shear and Young's moduli", "method": {"name": "small strains, starting from the crystal as relaxed in BLYP", "program": "our DFT code", "run_in": "BLYP", "as_run": ["Our DFT code strained the relaxed crystal, in BLYP."], "in_general": "The cell is strained slightly along each independent direction, its atoms are relaxed, and the elastic constants are read from the stresses, in the ground state's own method and magnetic order. The moduli are Hill's means for a dense polycrystal at 0 K. They say how a perfect crystal gives at first, and nothing of when it yields or breaks. Our DFT code, VASP or ABINIT gives the forces and stresses, and our own scripts fit the constants to them. Outside our DFT code they also relax the atoms, and they correct VASP's stress for its cutoff."}, "notes": ["Our DFT code strained the relaxed crystal, in BLYP."], "structure": {"cell": {"a": 3.007, "c": 3.098}, "sites": [["V", "1a", 0, 0, 0], ["B", "2d", "1/3", "2/3", 0.5]], "relaxed_in": "BLYP", "starting_structure": "a measured one from the Crystallography Open Database"}, "values": {"bulk_modulus_in_GPa": 260, "shear_modulus_in_GPa": 213, "Young's_modulus_in_GPa": 501}, "notes_on_the_results": {"notes": ["Elastic constants in GPa (atoms relaxed under strains of about 2%, x along a and y in the plane of a and b): C₁₁ = 632, C₁₂ = 114, C₁₃ = 113, C₃₃ = 435, C₄₄ = 184.", "A polycrystal, by Hill's mean: bulk modulus 260 GPa, shear modulus 213 GPa, Young's modulus 501 GPa, Poisson's ratio 0.18."]}, "run_times": {"this_calculation": ["Our DFT code, BLYP relaxation in a fixed cell for the elastic constants, 2 runs (3 atoms, 24×24×24 k-mesh, 1 step): 3 s each on 4 vCPUs (AMD EPYC).", "Our DFT code, BLYP relaxation in a fixed cell for the elastic constants, 2 runs (3 atoms, 24×24×24 k-mesh, 3 steps): 9 to 13 s each on 16 vCPUs (AMD EPYC).", "Together these used 6.3 vCPU-minutes."]}}